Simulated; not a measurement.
{"formula": "SrPdP2O7", "space_group": "Imma", "property": "electric field gradients and quadrupole couplings", "method": {"name": "r²SCAN", "program": "dft", "known_error": "In our tests on 74 crystals, 83 quadrupole couplings of various elements lay typically 10% from the measured ones, and within 25% four times in five, though small ones can be far off."}, "notes": ["The gradients are for atoms at rest. Vzz is the tensor's principal value of largest size. A coupling is the size of eQVzz/h, for the isotope's tabulated quadrupole moment Q (Stone, IAEA, INDC(NDS)-0833, 2021). A site's number counts its element's sites in the structure's order."], "caution": "Some of these results are doubtful; see the notes after them.", "values": {"sites": {"Sr": {"Vzz_1e21_V_per_m2": -6.59, "asymmetry": 0.38, "isotope": "87Sr", "quadrupole_coupling_size_MHz": 48.6, "highest_NQR_line_MHz": 8.0}, "Pd": {"Vzz_1e21_V_per_m2": null}, "P": {"Vzz_1e21_V_per_m2": 5.01, "asymmetry": 0.71}, "O1": {"Vzz_1e21_V_per_m2": 12.7, "asymmetry": 0.68, "Vzz_axis": "along b", "isotope": "17O", "quadrupole_coupling_size_MHz": 7.85, "highest_NQR_line_MHz": 2.19}, "O2": {"Vzz_1e21_V_per_m2": 7.94, "asymmetry": 0.04, "Vzz_axis": "towards a neighbouring P", "isotope": "17O", "quadrupole_coupling_size_MHz": 4.91, "highest_NQR_line_MHz": 1.47}, "O3": {"Vzz_1e21_V_per_m2": -9.74, "asymmetry": 0.93, "Vzz_axis": "at 89° to its shortest bond (to P)", "isotope": "17O", "quadrupole_coupling_size_MHz": 6.03, "highest_NQR_line_MHz": 1.61}}}, "structure": {"cell": {"a": 5.973, "b": 13.434, "c": 7.449}, "sites": [["Sr", "4a", 0, 0, 0], ["Pd", "4c", 0.25, 0.25, 0.25], ["P", "8h", 0, 0.1437, 0.553], ["O", "4e", 0, 0.25, 0.6533], ["O", "8h", 0, 0.0629, 0.6891], ["O", "16j", 0.2147, 0.1416, 0.4372]], "relaxed_in": "r²SCAN", "starting_structure": "a calculated one from the Alexandria database"}, "ground_state": {"method": "r²SCAN", "program": "dft", "energy_above_hull_meV_per_atom": 0, "magnetic_order": "none"}, "notes_on_the_results": {"notes": ["In 10²¹ V/m², Vzz comes out as −22.9 (asymmetry 0.03) at Pd. That isn't given as a value, since it's what is left of large parts that cancel, on which our codes have disagreed.", "By Löwdin's projections, O1's p orbital along the axis of Vzz holds 1.48 electrons, and the two across it 1.79 each on average; O2's p orbital along the axis of Vzz holds 1.56 electrons, and the two across it 1.76 each on average; O3's p orbital along the axis of Vzz holds 1.83 electrons, and the two across it 1.61 each on average. These counts move charge from anions to cations, so they compare only between sites with like neighbours, and to about 0.03 electron. In our tests such counts followed large changes of a gradient, but not always those of about 10%.", "Where the asymmetry is near 1, Vzz's sign and axis say little.", "The remaining notes are on the crystal's structure and ground state.", "In our tests on compounds of Rh, Ir, Pd, Pt or Au with oxygen or a halogen, so narrow a gap in r²SCAN was typically 45 to 65% narrower than HSE06's, which may itself be too wide."]}, "run_times": {"this_property": ["r²SCAN single point with electric field gradients (22 atoms, 135 k-points): 25 s on 4 vCPUs (AMD EPYC).", "r²SCAN single point (22 atoms, 135 k-points): 26 s on 4 vCPUs (AMD EPYC).", "Together these used 3.4 vCPU-minutes."]}}